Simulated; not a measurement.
{"formula": "Ca8Sb4H2O", "space_group": "I4/mmm", "property": "refractive index and optical absorption", "method": {"name": "r²SCAN by independent particles, moved to HSE06's gap, without excitons, local fields, phonons or spin–orbit coupling", "program": "dft", "known_error": "In our tests on 54 crystals with direct gaps over 1.2 eV, it missed the refractive index measured below the gap by 3% on average, while Abbe numbers were about a quarter too high, and absorption near the edge was often only half the measured."}, "notes": ["If p, d or f levels of Sb form a band edge, spin–orbit coupling mixes them, which can brighten a weak or forbidden transition, though not one that parity forbids, and can shrink the spread between polarisations.", "The onsets share the error of HSE06's gap. In our tests on 150 semiconductors to which it gave 1 to 4 eV, HSE06 missed the measured gap by 0.3 eV on average, and was up to about 1 eV too narrow in ionic ones.", "Coordinates of k are in the reciprocal axes of the conventional cell.", "The remaining notes are on the crystal's structure and ground state.", "With spin–orbit coupling a gap in r²SCAN is usually too narrow, so it needn't be nearer the real one than the gap without."], "caution": "Some of these results are doubtful; see the notes after them.", "structure": {"cell": {"a": 4.64, "c": 33.672}, "sites": [["Ca", "4c", 0, 0.5, 0], ["Ca", "4d", 0, 0.5, 0.25], ["Ca", "4e", 0, 0, 0.0818], ["Ca", "4e", 0, 0, 0.339], ["Sb", "4e", 0, 0, 0.1785], ["Sb", "4e", 0, 0, 0.4325], ["O", "2a", 0, 0, 0], ["H", "4e", 0, 0, 0.2716]], "relaxed_in": "r²SCAN", "starting_structure": "a calculated one, made by putting other elements into a structure from the Materials Project or the Crystallography Open Database and relaxing it with the learned potential PET-OMat"}, "values": {"refractive_index_at_long_wavelengths": 2.81, "electronic_permittivity": 7.88, "refractive_index_at_589_nm": 3.38, "refractive_index_at_589_nm_by_polarisation": {"across c": 3.43, "along c": 3.3}, "birefringence_at_long_wavelengths": 0.046, "birefringence_at_589_nm": 0.128, "abbe_number": null, "onset_of_direct_absorption_at_1_per_μm_eV": 1.87, "onset_above_band_gap_eV": 0.46, "onset_of_direct_absorption_at_10_per_μm_eV": 2.47, "direct_absorption_at_589_nm_per_μm": 4.7, "efficiency_of_an_ideal_solar_cell_0.5_μm_thick_by_direct_absorption_percent": 18.8}, "ground_state": {"method": "r²SCAN", "program": "dft", "energy_above_hull_meV_per_atom": 14, "magnetic_order": "none"}, "notes_on_the_results": {"notes": ["Every transition is moved up by 0.27 eV, which makes the least direct gap 1.52 eV, as in HSE06. The band gap in HSE06 is 1.41 eV, and without phonons nothing is absorbed between the two.", "The transition across r²SCAN's least direct gap, at the zone-boundary point k = (0, 0, 1), is forbidden or nearly so: its Kane energy 2|p|²/m is under 0.01 eV. The first transition at that point whose mean Kane energy is 1 eV or more lies 0.39 eV higher.", "Direct absorption that is under 1 per μm, but can still matter in a thick piece, begins at the least direct gap of 1.52 eV.", "Some polarisation reaches 1 per μm at 1.84 eV, and at 2.09 eV all of them do, a spread of 0.25 eV. By axis, it is first reached at 1.84 eV across c and 2.09 eV along c.", "Up to 9 eV, the mean ε₂, smoothed by 0.1 eV, has a peak of 15 at 3.5 eV.", "Light of 589 nm lies above the direct gap, so the index there is the real part of a complex one, which we haven't tested and which can change fast with the wavelength. The mean index rises by 0.2685 from 656 to 486 nm, for an Abbe number of 8.9, which doesn't count, since the crystal absorbs at or near those wavelengths.", "Sunlight (AM1.5G) offers 32.7 mA/cm² above the band gap of 1.41 eV, of which a film 500 nm thick on a mirror, with no reflection at its front, absorbs 18.7 by direct transitions. With only the radiative loss of a perfect absorber with that gap, a film's efficiency would be 18.8%.", "Spin–orbit coupling, which is left out, narrows the least direct gap by 0.13 eV, and may move the onsets by as much.", "The remaining notes are on the crystal's structure and ground state.", "Without spin–orbit coupling, a narrow gap in r²SCAN of a compound of Sb, Te, Hg or Tl can be too wide as well as too narrow."]}, "run_times": {"this_property": ["HSE06 single point with band energies (15 atoms, 49 k-points, bands at 3 k-points): 46 s on 16 vCPUs (Intel Xeon).", "r²SCAN single point with independent-particle optics (15 atoms, 49 k-points, 181 bands, k·p interpolation between the k-points): 90 s on 4 vCPUs (Intel Xeon).", "r²SCAN single point with independent-particle optics (15 atoms, 49 k-points, 1 k-point for the optics, 63 empty bands): 30 s on 4 vCPUs (Intel Xeon).", "Together these used 20 vCPU-minutes."]}}